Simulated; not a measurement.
{"formula": "Ti4C2AsSe", "space_group": "P-6m2", "property": "orbital make-up of the electronic states", "method": {"name": "r²SCAN, with Löwdin's projections of the states", "program": "our DFT code", "known_error": "In our tests on 61 crystals, our DFT code and VASP agreed within 0.05 eV on a centre and 1 point on a share nine times in ten, but another choice of orbitals often changes a share by 10 to 60% of itself, and typically moves a centre by 0.1 eV, or by 0.3 for an early metal's d and 0.7 for a metal's p."}, "notes": ["Our DFT code projects the states on free atoms' orbitals, made orthogonal by Löwdin's method, and our own script averages over energy, so counts and shares are approximate.", "A shell's centre is the mean energy of the middle 80% of its filled states, over all its element's atoms, and its marks are the means around their 10% and 90% points. Its count includes its share of the bonds, so a formally empty shell has one too.", "Energies are from the Fermi level, and states are counted down to −17 eV. A shell may have gaps between its marks, so its centre is a mean and needn't be a level. Weight in a distant band can pull a mark far out, and the centre too.", "Densities of states are of both spins, and are converged to about 5%, except beside narrow peaks and in dips. Those at the Fermi level are averaged over about 0.1 eV, so beside a steep edge they take in its tail.", "The rest of the states lies in shells that aren't named, such as most elements' outer s, or in no orbital, as between the atoms. Most metals' empty p shells aren't projected on, so their neighbours' counts and shares take in part of that weight.", "These states are calculated without spin–orbit coupling, which would split Se 4p."], "values": {"filled_shells": {"Ti 3d": {"electrons_per_atom": 2.8, "centre_eV": -2.68, "lower_mark_eV": -7.4, "upper_mark_eV": -0.3}, "C 2p": {"electrons_per_atom": 3.4, "centre_eV": -3.37, "lower_mark_eV": -5.0, "upper_mark_eV": -2.4}, "As 4s": {"electrons_per_atom": 1.6, "centre_eV": -11.09, "lower_mark_eV": -12.6, "upper_mark_eV": -8.3}, "As 4p": {"electrons_per_atom": 3.7, "centre_eV": -3.2, "lower_mark_eV": -5.5, "upper_mark_eV": -0.7}, "Se 4p": {"electrons_per_atom": 4.6, "centre_eV": -4.63, "lower_mark_eV": -6.7, "upper_mark_eV": -2.1}}, "states_at_the_fermi_level_per_eV_per_atom": 0.4, "mean_states_per_eV_per_atom_in_ranges_from_the_fermi_level": {"−1.5 to 0 eV": 0.38, "−0.3 to 0 eV": 0.57, "0 to 0.3 eV": 0.33, "0 to 1.5 eV": 0.43}, "shares_at_the_fermi_level_percent": {"Ti 3d": 82, "As 4p": 9, "C 2p": 4, "Se 4p": 2, "the rest": 3}, "states_at_the_fermi_level_per_eV_per_atom_of_its_element": {"Ti 3d": 0.66, "C 2p": 0.058, "As 4s": 0.01, "As 4p": 0.3, "Se 4p": 0.068}}, "structure": {"cell": {"a": 3.237, "c": 11.759}, "sites": [["Ti", "2g", 0, 0, 0.3445], ["Ti", "2h", "1/3", "2/3", 0.1551], ["C", "2i", "2/3", "1/3", 0.2507], ["As", "1a", 0, 0, 0], ["Se", "1d", "1/3", "2/3", 0.5]], "relaxed_in": "r²SCAN", "starting_structure": "a calculated one from the Open Quantum Materials Database"}, "ground_state": {"method": "r²SCAN", "program": "our DFT code", "energy_above_hull_meV_per_atom": 9, "magnetic_order": "none"}, "notes_on_the_results": {"notes": ["Within 1.5 eV of the Fermi level the density of states, per eV and atom and averaged over about 0.1 eV, is highest (0.83) at −0.35 eV. It stays above half of that from −0.47 to −0.03 eV. Within 1.5 eV of the Fermi level it is lowest (0.21) at −1.30 eV."]}, "run_times": {"this_property": ["Our DFT code, r²SCAN single point with density of states (8 atoms, 507 k-points, 3,174-point k-mesh for the density of states): 59 s on 4 vCPUs (AMD EPYC)."]}}